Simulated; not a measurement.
{"formula": "SiSe2", "space_group": "Ibam", "property": "point defect", "of": {"defect": "Br on Se's site"}, "method": {"name": "DD-RSH-CAM supercell at one k-point, with the atoms relaxed from where r²SCAN+rVV10 left them after a search in PBEsol, and corrected for its size, with r²SCAN+rVV10's changes of energy in a larger supercell of 96 atoms", "program": "VASP 6.6.1, with our DFT code for the band gap and the permittivities, and pydefect 0.10.1 for the correction", "known_error": "Seventeen donors' levels were 0.19 eV from measured ones on average, but the six deeper than 0.1 eV were 0.4 off and the worst 1.7; those tests had no larger supercell and no relaxation in the hybrid."}, "notes": ["Charges from +1 to −1 were calculated, in a supercell of 48 atoms whose images lie 11.7 Å apart. There, at one mean-value k-point, away from Γ, VASP relaxed eleven defect structures with PBEsol, and then, with r²SCAN+rVV10, the best at each charge that the defect held. A relaxation stops, often at its first step in the second functional, once it is predicted to gain under 4 meV more in the first or 8 meV in the second, and that gain is counted. One that runs out of steps may have up to 50 meV left. The size correction (after Kumagai and Oba) uses a static permittivity of 4.3 to 9.2 by axis.", "Only the nearest neighbours are listed, so longer bonds may be left out.", "The remaining notes are on the crystal's structure and ground state.", "A real form can lie above another if it is made at high pressure or temperature. DFT can also misrank two forms, as r²SCAN puts rutile above anatase, and hcp Co above bcc.", "The gap in r²SCAN+rVV10 is typically 20 to 30% too narrow, by our tests."], "caution": "The crystal's structure or ground state is in some doubt; see the notes after the results.", "values": {"host_band_gap_eV": 3.47, "stable_charges": [1, 0, -1], "transition_levels": [{"charges": "+1/0", "above_valence_band_eV": 2.0, "below_conduction_band_eV": 1.48}, {"charges": "0/-1", "above_valence_band_eV": 2.52, "below_conduction_band_eV": 0.95}], "capture_of_a_carrier": {"charge_before": 0, "captures": "hole", "zero_phonon_line_eV": 2.0, "relaxation_energy_eV": 1.12, "mean_phonon_energy_meV": 21, "huang_rhys_factor": 54.3, "classical_barrier_to_nonradiative_capture_eV": 0.17, "emission_peak_if_radiative_eV": 0.87, "emission_width_at_300_K_eV": 0.58}}, "structure": {"cell": {"a": 5.999, "b": 9.57, "c": 5.849}, "sites": [["Si", "4a", 0, 0, 0.25], ["Se", "8j", 0.2146, 0.1244, 0]], "relaxed_in": "r²SCAN+rVV10", "starting_structure": "a measured one from the Crystallography Open Database"}, "ground_state": {"method": "r²SCAN+rVV10", "program": "our DFT code", "energy_above_hull_meV_per_atom": 15, "magnetic_order": "none"}, "notes_on_the_results": {"notes": ["VASP then relaxed the perfect cell and three of the defect's structures in DD-RSH-CAM, on the same lattice but without dispersion forces. The perfect cell's atoms moved by up to 0.03 Å, which gained 0.32 eV, and the defect's structures were given the same moves beforehand. The valence-band top is the perfect cell's highest level, moved by r²SCAN's step from its k-point to the true top. The gap of 3.47 eV is DD-RSH-CAM's by our DFT code on r²SCAN's structure, plus the 0.18 eV by which relaxing widened it at the cell's k-point. DD-RSH-CAM's share of exact exchange falls from 100% at short range to 21% at long range, which is the inverse of the crystal's electronic permittivity, and is half way between at 0.4 Å.", "With r²SCAN+rVV10, VASP also relaxed the states that are stable or nearly so in a larger supercell, of 96 atoms whose images lie 15.1 Å apart, and corrected them likewise. That changed their energies by −0.08 eV at +1, −0.05 eV at 0 and −0.15 eV at −1. DD-RSH-CAM wasn't run in that cell, and its energies at those charges are given the same changes. A still larger cell might move a level by up to as much again, either way.", "As the Fermi level rises through the gap, the defect's charge goes from +1 to 0, then −1. (+1/0) lies 2.00 eV above the valence-band top and 1.48 eV below the conduction-band bottom. (0/−1) lies 2.52 eV above the valence-band top and 0.95 eV below the conduction-band bottom.", "Counting from the valence-band top, the study from r²SCAN+rVV10's energies, in HSE06's gap of 2.6 eV, has (+1/0) at 1.47 eV; (0/−1) at 2.02 eV. That puts (+1/0) 1.15 eV and (0/−1) 0.60 eV below HSE06's conduction-band bottom.", "At a charge of +1, it has 2 Si at 2.38 Å, where Se had 2 Si at 2.26 Å. At a charge of 0, with one unpaired electron and 47% of the atoms' spin on one Si, it has 1 Si at 2.21 Å, where Se had 2 Si at 2.26 Å (of which 1 Si is now 3.06 Å away), and lies 0.6 Å off the site. At a charge of −1, it has 1 Si at 2.22 Å, where Se had 2 Si at 2.26 Å (of which 1 Si is now 3.15 Å away), and lies 1.0 Å off the site, and one Si atom has moved 0.9 Å off its site.", "The defect's own relaxation in DD-RSH-CAM gained 0.01 eV at +1, 0.03 eV at 0 and 0.01 eV at −1.", "At a charge of 0 the defect can capture a hole from the valence-band top, which frees 2.00 eV. The atoms then move, by 9.7 amu^½ Å in mass-weighted distance, and give 1.12 eV to phonons, so the emission peaks at 0.87 eV. Of that relaxation, 0.06 eV is the correction for the cell's size, mostly for the ions' polarisation beyond it. The motion and its forces are only those within the cell. By the forces that set off that motion, the phonons' mean energy is 21 meV, and so the Huang–Rhys factor is 54. That makes the band 0.36 eV wide at half its height in the cold, and 0.58 eV at 300 K. The two states' parabolas cross 0.17 eV up, which is the classical barrier to capture without light. Any error in DD-RSH-CAM's gap passes into these energies. Stiff modes rule the phonons' mean energy, so the Huang–Rhys factor is a lower bound. This hybrid's light wasn't checked against measurement.", "The remaining notes are on the crystal's structure and ground state.", "The crystal lies 15 meV per atom above another structure of this formula, one built by analogy with a form of SiS₂, in space group P2_1/c, whose strongest bonds, judged by their lengths, form layers."]}, "run_times": {"this_property": ["Our DFT code, r²SCAN DFPT permittivity and Born charges with their ground state (6 atoms, 5×5×5 k-mesh, further k-points of its own for the field's response): 10 s on 16 vCPUs (AMD EPYC).", "Our DFT code, RPA@r²SCAN dielectric matrix at one q-point with its ground state (6 atoms, 4 k-points, 700 empty bands, 150 eV screening cutoff): 10 s on 16 vCPUs (Intel Xeon).", "Our DFT code, DD-RSH-CAM single point (6 atoms, 4×4×4 k-mesh): 27 s on 16 vCPUs (AMD EPYC).", "Our DFT code, DD-RSH-CAM's screened stand-in single point with band energies (6 atoms, 4×4×4 k-mesh, bands at 2 k-points): 27 s on 16 vCPUs (Intel Xeon).", "Our DFT code, r²SCAN single point, 2 runs (6 atoms): 4 s (72 k-points) and 8 s (245 k-points) on 4 vCPUs (Intel Xeon 6975P-C).", "Our DFT code, r²SCAN single point with band energies, 3 runs (6 atoms): from 4 s (5×5×5 k-mesh, bands at 4 k-points) to 15 s (72 k-points, bands at 78 k-points) on 4 vCPUs, summing to 25 s.", "Our DFT code, HSE06 single point with band energies (6 atoms, 4×4×4 k-mesh, bands at 2 k-points): 30 s on 16 vCPUs (Intel Xeon).", "Our DFT code, r²SCAN DFPT Γ-point phonons, permittivity and Born charges with their ground state (6 atoms, 5×5×5 k-mesh, further k-points of its own for the field's response): 60 s on 4 vCPUs (Intel Xeon Platinum 8488C).", "pydefect, finite-size charge corrections, 16 runs: 2 to 3 s each on 4 vCPUs, summing to 34 s.", "Its runs, timed or not, include those on the perfect crystal, and the semilocal search for the defect's structures."]}}